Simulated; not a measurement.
{"material": "W(110) on NiGe(111) (MnP structure)", "family": "metal films on silicides and a germanide", "design": {"metal": "W(110)", "substrate": "NiGe(111)"}, "interface": "W(110) on NiGe(111) (MnP structure)", "metal_structure": "bcc", "model": "A clean film on a clean face, at 0 K. It is strained to a common cell with at least six of its atoms to a layer, and never to a smaller one or a multiple of that, even where the two lattices match, so it usually meets the face at many different sites. The work of adhesion is the work to part them, or twice the metal's surface energy if that is less. The contact angle follows from it by the Young–Dupré equation.", "method": "r²SCAN+rVV10 with PAW at 450 eV, in the DFT code. The learned potential PET-MAD searched for the face's reconstruction and the film's placing, and DFT relaxed the lowest that it found, with the ceramic's lower half held and the film's outer layers rigid. There is no dipole correction. Each material's crystal and surface energy, and an insulator's band edges, were calculated once beforehand, and aren't among this design's timed runs.", "check_against_measurements": {"summary": "No measurement of wetting was found for these crystals, so the values are unchecked. On insulating oxides and halides, the same method's changes were 0.73 J/m² off, against 0.84 for predicting none.", "properties": {}}, "work_of_adhesion_J_per_m2": 4.16, "work_to_part_J_per_m2": 4.16, "work_to_part_before_sides_relax_J_per_m2": 4.59, "work_to_part_by_PET_MAD_J_per_m2": 3.53, "given_back_as_sides_relax_J_per_m2": {"film": 0.06, "ceramic": 0.36}, "contact_angle_degrees": 86, "metal_surface_energy_J_per_m2": 3.91, "ceramic_surface_energy_mean_of_both_faces_J_per_m2": 1.65, "first_layer_above_highest_ceramic_atom_angstrom": 1.97, "first_layer_to_nearest_ceramic_atom": {"W–Ge": {"least_angstrom": 2.55, "mean_angstrom": 2.63, "film_atoms": 6, "film_atoms_near_the_least": 6, "near_means_within_angstrom": 0.35}, "W–Ni": {"least_angstrom": 2.57, "mean_angstrom": 2.94, "film_atoms": 6, "film_atoms_near_the_least": 4, "near_means_within_angstrom": 0.35}}, "in_the_top_angstrom_of_a_cell_of_the_bare_face": "3 Ge", "area_angstrom2": 40.8, "film_principal_strains": [0.0092, -0.0465], "angle_as_laid_between_film_shortest_in_plane_bond_and_face_shortest_repeat_degrees": 52.1, "k_mesh": [4, 4, 1], "crystals": ["NiGe is indexed in Pnma, with a = 5.301 Å, b = 3.433 Å, c = 5.782 Å, as DFT relaxed it. It started from the Crystallography Open Database's entry 9008935, which PET-MAD relaxed first."], "structure_relaxed_by_PET_MAD": {"cell_angstrom": [[6.315, 0.0, 0.0], [-1.866, 6.46, 0.0], [0.0, 0.0, 28.688]], "elements": ["Ge", "Ni", "Ge", "Ge", "Ni", "Ge", "Ni", "Ni", "Ge", "Ni", "Ge", "Ge", "Ni", "Ge", "Ni", "Ni", "Ge", "Ni", "Ge", "Ge", "Ni", "Ge", "Ni", "Ni", "Ge", "Ni", "Ge", "Ge", "Ni", "Ge", "Ni", "Ni", "W", "W", "W", "W", "W", "W", "W", "W", "W", "W", "W", "W", "W", "W", "W", "W", "W", "W", "W", "W", "W", "W", "W", "W"], "positions_angstrom": [[0.499, 2.986, 5.5], [-1.172, 4.635, 5.874], [0.329, 6.414, 5.765], [2.953, 5.435, 5.924], [-0.063, 0.759, 6.163], [4.33, 2.28, 6.201], [2.106, 1.978, 6.999], [1.155, 4.58, 7.229], [-1.139, 4.244, 8.124], [3.351, 5.814, 8.326], [0.335, 1.18, 8.425], [2.929, 0.144, 8.519], [4.348, 1.981, 8.674], [2.541, 3.539, 8.74], [0.274, 3.192, 9.642], [-0.708, 5.805, 9.914], [3.403, 5.432, 10.677], [3.391, 0.417, 10.775], [4.767, 2.342, 10.961], [1.28, 1.31, 11.474], [2.477, 3.259, 11.069], [0.338, 4.565, 11.603], [4.456, 4.182, 12.48], [5.619, 0.63, 12.377], [3.116, 0.031, 14.405], [1.122, 1.467, 14.135], [2.43, 3.472, 14.076], [5.165, 2.332, 14.12], [0.091, 4.324, 14.243], [-1.877, 5.817, 14.228], [2.165, 5.285, 12.733], [3.336, 1.727, 12.862], [7.551, 8.588, 16.324], [6.029, 6.426, 16.449], [5.905, 10.768, 16.46], [4.417, 8.619, 16.44], [9.254, 6.451, 16.472], [9.034, 10.736, 16.406], [9.134, 8.592, 18.674], [7.653, 6.445, 18.678], [7.473, 10.733, 18.683], [5.994, 8.592, 18.68], [4.505, 6.436, 18.699], [4.307, 10.738, 18.686], [7.562, 8.591, 20.953], [6.079, 6.437, 20.953], [5.888, 10.744, 20.953], [4.404, 8.591, 20.953], [9.237, 6.437, 20.953], [9.045, 10.744, 20.953], [9.141, 8.591, 23.188], [7.658, 6.437, 23.188], [7.466, 10.744, 23.188], [5.983, 8.591, 23.188], [4.5, 6.437, 23.188], [4.309, 10.744, 23.188]]}, "structure_relaxed_by_DFT": {"cell_angstrom": [[6.315, 0.0, 0.0], [-1.866, 6.46, 0.0], [0.0, 0.0, 28.688]], "elements": ["Ge", "Ni", "Ge", "Ge", "Ni", "Ge", "Ni", "Ni", "Ge", "Ni", "Ge", "Ge", "Ni", "Ge", "Ni", "Ni", "Ge", "Ni", "Ge", "Ge", "Ni", "Ge", "Ni", "Ni", "Ge", "Ni", "Ge", "Ge", "Ni", "Ge", "Ni", "Ni", "W", "W", "W", "W", "W", "W", "W", "W", "W", "W", "W", "W", "W", "W", "W", "W", "W", "W", "W", "W", "W", "W", "W", "W"], "positions_angstrom": [[0.499, 2.986, 5.5], [-1.172, 4.635, 5.874], [0.329, 6.414, 5.765], [2.953, 5.435, 5.924], [-0.063, 0.759, 6.163], [4.33, 2.28, 6.201], [2.106, 1.978, 6.999], [1.155, 4.58, 7.229], [-1.139, 4.244, 8.124], [3.351, 5.814, 8.326], [0.335, 1.18, 8.425], [2.929, 0.144, 8.519], [4.348, 1.981, 8.674], [2.541, 3.539, 8.74], [0.274, 3.192, 9.642], [-0.708, 5.805, 9.914], [3.394, 5.428, 10.658], [3.398, 0.409, 10.767], [4.766, 2.345, 10.958], [1.274, 1.314, 11.437], [2.467, 3.266, 11.084], [0.339, 4.57, 11.592], [4.446, 4.197, 12.458], [5.623, 0.623, 12.341], [3.145, 0.043, 14.395], [1.138, 1.458, 14.108], [2.444, 3.466, 14.011], [5.19, 2.392, 14.038], [0.113, 4.375, 14.181], [-1.907, 5.836, 14.213], [2.163, 5.301, 12.702], [3.348, 1.71, 12.833], [7.536, 8.588, 16.26], [6.024, 6.428, 16.409], [5.904, 10.756, 16.372], [4.408, 8.606, 16.36], [9.255, 6.433, 16.427], [9.042, 10.717, 16.347], [9.135, 8.584, 18.605], [7.647, 6.432, 18.611], [7.472, 10.726, 18.623], [5.994, 8.586, 18.604], [4.504, 6.431, 18.629], [4.304, 10.727, 18.606], [7.56, 8.58, 20.882], [6.077, 6.427, 20.882], [5.885, 10.734, 20.882], [4.402, 8.58, 20.882], [9.235, 6.427, 20.882], [9.043, 10.734, 20.882], [9.139, 8.58, 23.117], [7.656, 6.427, 23.117], [7.464, 10.734, 23.117], [5.981, 8.58, 23.117], [4.498, 6.427, 23.117], [4.306, 10.734, 23.117]]}, "notes_on_the_results": {"warnings": ["The ceramic itself would cleave for less than the work of adhesion, at 3.30 J/m²."]}, "run_times": ["search of a film's placings with PET-MAD (56 atoms): 55 s on 16 vCPUs (AMD EPYC).", "r²SCAN+rVV10 relaxation of a slab, 5 runs (24 to 56 atoms): 25 to 209 s each on 16 vCPUs (AMD EPYC, Intel Xeon)."]}